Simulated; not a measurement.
{"formula": "C20H14O2", "space_group": "P-1", "property": "refractive index and optical absorption", "method": {"name": "r²SCAN+rVV10 by independent particles, moved to HSE06's gap, without excitons, local fields, phonons or spin–orbit coupling", "program": "dft", "known_error": "In our tests on three crystals of molecules or rare-gas atoms the refractive index was 6 to 9% too high, partly because their relaxed cells are denser than the measured ones."}, "notes": ["Local fields, which are strong in a molecule or a molecular ion, would lower the index most along its bonds, and can halve the birefringence, though they hardly changed a carbonate's.", "The onsets rest on HSE06's gap, which is too narrow in such crystals, and leave out excitons, which lower a real edge and so take back much of that error, or reverse it. In our two tests, that gap lay 0.3 and 0.4 eV above the measured edge of absorption.", "Coordinates of k are in the reciprocal axes of the conventional cell.", "The remaining notes are on the crystal's structure and ground state.", "In a crystal of molecules, the gap in r²SCAN+rVV10 was typically 35 to 45% narrower than by G₀W₀ in our tests."], "values": {"refractive_index_at_long_wavelengths": 1.86, "electronic_permittivity": 3.45, "refractive_index_at_589_nm": 1.92, "refractive_index_at_589_nm_by_polarisation": {"at 53° from b": 1.61, "at 51° from c": 2.02, "at 40° from c": 2.11}, "birefringence_at_long_wavelengths": 0.427, "birefringence_at_589_nm": 0.494, "abbe_number": 17, "onset_of_direct_absorption_at_1_per_μm_eV": 3.75, "onset_above_band_gap_eV": 0.17, "onset_of_direct_absorption_at_10_per_μm_eV": 4.24, "direct_absorption_at_589_nm_per_μm": 0, "efficiency_of_an_ideal_solar_cell_0.5_μm_thick_by_direct_absorption_percent": 0.5}, "structure": {"cell": {"a": 6.359, "b": 7.184, "c": 8.686, "alpha": 68.93, "beta": 82.37, "gamma": 63.92}, "sites": [["C", "2i", 0.0099, 0.1834, 0.1372], ["C", "2i", 0.0321, 0.2068, 0.2852], ["C", "2i", 0.1636, 0.213, 0.0104], ["C", "2i", 0.2087, 0.262, 0.3074], ["C", "2i", 0.2454, 0.2656, 0.4713], ["C", "2i", 0.3407, 0.2658, 0.0328], ["C", "2i", 0.3538, 0.589, 0.3617], ["C", "2i", 0.363, 0.2909, 0.1799], ["C", "2i", 0.3753, 0.3898, 0.4825], ["C", "2i", 0.4787, 0.6972, 0.3788], ["H", "2i", 0.0836, 0.8211, 0.6144], ["H", "2i", 0.1258, 0.862, 0.878], ["H", "2i", 0.1479, 0.1945, 0.8943], ["H", "2i", 0.2342, 0.6616, 0.2568], ["H", "2i", 0.4621, 0.2867, 0.9354], ["H", "2i", 0.463, 0.8519, 0.2863], ["H", "2i", 0.5051, 0.326, 0.1981], ["O", "2i", 0.1784, 0.1618, 0.5972]], "relaxed_in": "r²SCAN+rVV10", "starting_structure": "a measured one from the Crystallography Open Database"}, "ground_state": {"method": "r²SCAN+rVV10", "program": "dft", "energy_above_hull_meV_per_atom": 198, "magnetic_order": "none"}, "notes_on_the_results": {"notes": ["Every transition is moved up by 0.90 eV, which makes the least direct gap 3.60 eV, as in HSE06. The band gap in HSE06 is 3.58 eV, and without phonons nothing is absorbed between the two.", "The transition across r²SCAN+rVV10's least direct gap, at the zone-boundary point k = (0.5, 0.5, 0.5), is forbidden or nearly so: its Kane energy 2|p|²/m is under 0.01 eV. The first transition at that point whose mean Kane energy is 1 eV or more lies 1.03 eV higher.", "Some polarisation reaches 1 per μm at 3.71 eV, and at 3.85 eV all of them do, a spread of 0.14 eV. The first polarisation lies at 31° from a and the last at 54° from a, 84° apart.", "Up to 11 eV, the mean ε₂, smoothed by 0.1 eV, has peaks of 5.4 at 4.7 eV, 2.7 at 5.2 eV, 5.3 at 6.2 eV and 1.1 at 7.9 eV.", "The remaining notes are on the crystal's structure and ground state.", "Its volume ends 9% smaller than in the measured structure from which it began. The calculation leaves out thermal and zero-point expansion."]}, "run_times": {"this_property": ["HSE06 single point with band energies (36 atoms, 32 k-points, bands at 1 k-point): 15 s on 16 vCPUs (AMD EPYC).", "r²SCAN+rVV10 single point with independent-particle optics (36 atoms, 60 k-points, 137 bands, k·p interpolation between the k-points): 25 s on 16 vCPUs (AMD EPYC).", "r²SCAN+rVV10 single point with independent-particle optics (36 atoms, 60 k-points, 1 k-point for the optics, 50 empty bands): 17 s on 16 vCPUs (AMD EPYC).", "Together these used 15 vCPU-minutes."]}}